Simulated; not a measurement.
{"material": "NbGe₂ on GaN(0001)", "family": "contacts to nitride semiconductors", "design": {"semiconductor": "GaN", "face": "(0001)", "contact": "NbGe2"}, "name": "NbGe₂ on GaN(0001)", "semiconductor": "GaN", "semiconductor_face": "(0001)", "contact": "NbGe2", "contact_structure": "CrSi₂ type", "contact_space_group": "P6_222", "spin": "none, so any magnetic order is left out", "terminating_element": null, "segregated_element": null, "method": "Periodic cells of alternating semiconductor and contact, each with two interfaces and its own orientation of the contact, which takes the strain. The learned potential PET-MAD chose each cell's endings and arrangement. Our DFT code then relaxed all but the semiconductor's middle in r²SCAN (PAW, 480 eV). A barrier joins r²SCAN's Fermi level to the bulk's HSE06 band edges through the electrostatic potential in that middle, with spin–orbit coupling in the valence edge. It is the named face's, and the interface energy is the mean of that face's and the opposite one's. The interface energy is against the bulk semiconductor and the strained contact, whose strain energy is the learned potential's, at the chemical potentials given, which are in the middle of any range that is left free, and against the pure element for any added atoms. That with no reservoir has each cell at the potentials that favour it least, of those that the two crystals allow. A relaxation has settled once its forces are under 0.12 eV/Å and the next step promises under 0.03 eV, or once they are under 0.35 eV/Å and two steps have gained under 0.03 eV.", "check_against_measurements": {"summary": "This method failed its comparison with measurements on such contacts. Against published electron barriers of 13 contacts on GaN and AlN, it was 1.16 eV off (root mean square), though studies of n-type and p-type layers differ by more than that among themselves. Within one study, the difference between two contacts was 1.00 eV off, which is worse than the 0.42 eV of predicting none. AlGaN₂, BN, most compounds and interface energies are unchecked. That comparison came before the search was made to favour stoichiometric faces, and a rerun of most of its cases was still worse than predicting none. The calculated gaps of GaN and AlN are 3.15 and 5.61 eV, against a measured 3.43 (Liu et al., MRS Proceedings) and 6.02 (Physical Review B 82, 075208, 2010). So these values are this method's, and aren't known to be a real contact's.", "properties": {}}, "notes": ["on this polar face the barrier is rough, as the potential's slope in the semiconductor's middle is followed in a straight line to the face", "every interface is clean and at 0 K; the search lets the outer 3 to 4 Å of each crystal mix, which for a reactive metal can take up most or all of the contact, as that may be only 11 Å thick", "the search is short and can miss the lowest arrangement, and the barriers have no image lowering or band bending", "the k-mesh is shifted to leave out the zone's centre, so states at a band's very edge aren't sampled; a negative barrier means that the Fermi level lies in the band, and its size is rough", "VASP supplied the band edges' small steps from the k-mesh to the true extrema, and the spin–orbit shift", "in choosing the cells, any more or less N than a stoichiometric face has was priced at whichever end of the semiconductor's range of chemical potentials favours it least", "the search could add or remove outer atoms, so the element that meets the contact needn't be the one that usually ends this face"], "electron_barrier_eV": 1.21, "hole_barrier_eV": 1.94, "hse06_band_gap_eV": 3.15, "interface_energy_J_per_m2": 2.0, "interface_energy_with_no_reservoir_J_per_m2": 2.09, "values_are": "means over the cells", "cells_without_a_result": 0, "barrier_standard_error_eV": 0.19, "barrier_standard_error_is": "from the 0.27 eV by which such a contact's cells usually scatter", "chemical_potentials_against_the_elements_eV": {"Ga": -0.65, "N": -0.65, "Nb": -0.49, "Ge": -0.25}, "cells": [{"contact_face": "(0001)", "contact_strains_percent": [-2.2, -2.2], "area_angstrom2": 61.6, "formula": "Ga63Ge46N64Nb24", "electron_barrier_eV": 1.27, "hole_barrier_eV": 1.89, "interface_energy_J_per_m2": 1.93, "rough_electron_barrier_at_the_opposite_face_eV": 1.03, "k_mesh": [4, 4, 1], "largest_force_eV_per_angstrom": 0.093, "relaxation_settled": true, "thickest_mixed_layer_angstrom": 0.7, "contact_atoms": 70, "contact_atoms_over_3.6_angstrom_from_the_semiconductors": 48, "structure_from_the_learned_potential": {"lattice_angstrom": [[-1.594, -8.284, 0.0], [6.377, -5.523, 0.0], [-3.468, 0.388, 42.129]], "species": ["Nb", "Nb", "Ge", "Ge", "Ge", "Ge", "Ge", "Nb", "Ge", "N", "Nb", "Nb", "Nb", "Ge", "Ge", "Ge", "Ge", "N", "N", "N", "N", "N", "N", "N", "Ga", "Ga", "Ga", "Ga", "Ga", "Ga", "Ga", "N", "N", "N", "N", "N", "N", "N", "Ga", "Ga", "Ga", "Ga", "Ga", "Ga", "Ga", "N", "N", "N", "N", "N", "N", "N", "Ga", "Ga", "Ga", "Ga", "Ga", "Ga", "Ga", "N", "N", "N", "N", "N", "N", "N", "Ga", "Ga", "Ga", "Ga", "Ga", "Ga", "Ga", "N", "N", "N", "N", "N", "N", "N", "Ga", "Ga", "Ga", "Ga", "Ga", "Ga", "Ga", "N", "N", "N", "N", "N", "N", "N", "Ga", "Ga", "Ga", "Ga", "Ga", "Ga", "Ga", "N", "N", "N", "N", "N", "N", "N", "Ga", "Ga", "Ga", "Ga", "Ga", "Ga", "Ga", "N", "N", "N", "N", "N", "Ga", "N", "N", "Ga", "Ga", "Ga", "Ga", "Ga", "Ga", "N", "N", "N", "N", "N", "N", "Ga", "Ga", "Ga", "Ga", "Ga", "Ga", "Ga", "N", "Nb", "Ge", "Ge", "Ge", "Ge", "Ge", "Ge", "Nb", "Nb", "Ge", "Ge", "Ge", "Ge", "Nb", "Nb", "Nb", "Ge", "Ge", "Ge", "Ge", "Ge", "Nb", "Nb", "Nb", "Ge", "Ge", "Ge", "Ge", "Ge", "Ge", "Nb", "Nb", "Nb", "Ge", "Ge", "Ge", "Ge", "Ge", "Ge", "Ge", "Ge", "Ge", "Nb", "Nb", "Nb", "Ge", "Ge", "Ge", "Nb", "Nb", "Nb", "Ge", "Ge", "Ge"], "cartesian_positions_angstrom": [[3.432, -11.413, -15.247], [0.263, -2.238, -15.27], [-0.256, -4.95, -15.192], [2.393, -4.149, -15.213], [3.968, -8.782, -15.143], [1.287, -9.604, -15.15], [-0.793, -7.761, -15.131], [1.891, -6.862, -15.034], [4.564, -5.871, -15.111], [0.205, -2.518, -13.15], [2.119, -2.754, -12.982], [4.677, -7.588, -12.94], [-0.301, -6.182, -12.917], [1.337, -8.392, -12.67], [3.384, -11.329, -12.553], [3.17, -5.307, -12.51], [6.173, -5.469, -12.441], [-0.022, -5.559, -10.867], [4.756, -8.222, -10.856], [1.675, -2.769, -10.789], [1.593, -8.27, -10.693], [3.224, -11.045, -10.642], [3.168, -5.507, -10.562], [6.364, -5.544, -10.525], [0.014, -3.662, -10.249], [3.219, -9.165, -10.098], [1.554, -6.434, -10.054], [0.023, -9.257, -10.036], [4.824, -11.954, -9.978], [3.181, -3.653, -9.978], [4.754, -6.47, -9.961], [0.002, -3.682, -8.222], [3.198, -9.198, -8.142], [1.579, -6.44, -8.111], [0.01, -9.214, -8.096], [4.792, -11.954, -8.065], [3.196, -3.675, -8.058], [4.778, -6.455, -8.048], [1.574, -2.77, -7.465], [4.801, -8.308, -7.468], [1.602, -8.284, -7.462], [0.008, -5.492, -7.461], [-1.582, -8.286, -7.442], [3.178, -5.526, -7.438], [3.192, -11.026, -7.44], [3.189, -11.04, -5.504], [1.599, -8.284, -5.517], [0.004, -5.513, -5.518], [4.79, -8.293, -5.522], [3.187, -5.525, -5.501], [1.586, -2.765, -5.519], [0.004, 0.002, -5.504], [3.186, -3.68, -4.864], [0.004, -9.206, -4.865], [4.786, -11.961, -4.864], [3.192, -9.2, -4.861], [1.593, -6.443, -4.862], [0.001, -3.681, -4.856], [4.786, -6.447, -4.866], [3.188, -3.682, -2.917], [0.0, -9.204, -2.917], [4.783, -11.965, -2.917], [3.188, -9.204, -2.917], [1.594, -6.443, -2.917], [0.0, -3.682, -2.917], [4.783, -6.443, -2.917], [3.188, -11.045, -2.277], [1.594, -8.284, -2.277], [0.0, -5.522, -2.277], [4.783, -8.284, -2.277], [3.188, -5.522, -2.277], [1.594, -2.761, -2.277], [0.0, 0.0, -2.277], [3.188, -11.045, -0.32], [1.594, -8.284, -0.32], [0.0, -5.522, -0.32], [4.783, -8.284, -0.32], [3.188, -5.522, -0.32], [1.594, -2.761, -0.32], [0.0, 0.0, -0.32], [3.188, -3.682, 0.32], [0.0, -9.204, 0.32], [4.783, -11.965, 0.32], [3.188, -9.204, 0.32], [1.594, -6.443, 0.32], [0.0, -3.682, 0.32], [4.783, -6.443, 0.32], [3.188, -3.682, 2.277], [0.0, -9.204, 2.277], [4.783, -11.965, 2.277], [3.188, -9.204, 2.277], [1.594, -6.443, 2.277], [0.0, -3.682, 2.277], [4.783, -6.443, 2.277], [3.188, -11.045, 2.917], [1.594, -8.284, 2.917], [0.0, -5.522, 2.917], [4.783, -8.284, 2.917], [3.188, -5.522, 2.917], [1.594, -2.761, 2.917], [0.0, 0.0, 2.917], [3.188, -11.049, 4.877], [1.589, -8.285, 4.877], [-0.002, -5.523, 4.876], [4.784, -8.286, 4.876], [3.186, -5.52, 4.875], [1.593, -2.762, 4.878], [-0.001, 0.0, 4.876], [3.187, -3.68, 5.507], [-0.005, -9.206, 5.507], [4.784, -11.966, 5.51], [3.186, -9.206, 5.496], [1.593, -6.441, 5.502], [0.002, -3.685, 5.506], [4.781, -6.442, 5.5], [3.183, -9.204, 7.452], [1.594, -6.442, 7.459], [4.776, -6.444, 7.456], [4.783, -11.966, 7.471], [3.184, -3.678, 7.478], [1.594, -2.763, 8.096], [0.008, -3.686, 7.477], [-0.011, -9.212, 7.479], [4.78, -8.286, 8.064], [1.589, -8.28, 8.069], [3.192, -11.04, 8.094], [3.187, -5.524, 8.09], [6.359, -5.521, 8.102], [0.003, -5.531, 8.109], [4.778, -8.309, 10.019], [1.571, -8.279, 10.032], [3.187, -11.022, 10.048], [6.341, -5.539, 10.062], [0.023, -5.53, 10.065], [3.198, -5.516, 10.052], [-0.026, -9.167, 10.677], [3.171, -9.18, 10.666], [-0.027, -3.703, 10.704], [3.229, -3.684, 10.716], [4.754, -6.488, 10.72], [1.621, -6.454, 10.734], [4.779, -11.966, 10.8], [1.593, -2.758, 10.165], [1.597, -2.773, 13.204], [5.821, -6.427, 13.18], [1.052, -5.571, 13.19], [2.683, -10.102, 13.183], [3.757, -4.549, 13.183], [0.468, -8.271, 13.183], [5.323, -9.274, 13.193], [3.17, -7.357, 13.315], [4.779, -11.971, 13.506], [0.293, -9.659, 15.48], [1.306, -4.161, 15.49], [2.879, -8.771, 15.512], [3.469, -5.957, 15.52], [5.575, -7.834, 15.548], [0.786, -6.917, 15.57], [2.383, -11.496, 15.571], [5.078, -10.532, 15.6], [4.475, -13.411, 15.6], [1.848, -7.865, 17.827], [3.446, -12.458, 17.829], [0.266, -3.253, 17.82], [-0.803, -8.761, 17.842], [2.381, -5.065, 17.831], [3.971, -9.661, 17.845], [-0.27, -5.959, 17.833], [1.318, -10.557, 17.83], [4.497, -6.884, 17.816], [1.034, -5.512, 20.106], [2.623, -10.119, 20.114], [5.811, -6.436, 20.107], [3.178, -7.365, 20.112], [4.773, -11.971, 20.105], [1.586, -2.768, 20.116], [0.546, -8.31, 20.113], [3.735, -4.625, 20.11], [5.331, -9.229, 20.111], [4.485, -13.359, 22.389], [1.295, -4.162, 22.393], [2.885, -8.751, 22.385], [3.48, -5.974, 22.392], [5.08, -10.591, 22.39], [0.285, -9.667, 22.4], [0.786, -6.907, 22.386], [2.39, -11.511, 22.4], [5.575, -7.831, 22.391], [1.809, -7.856, 24.662], [3.463, -12.454, 24.734], [0.235, -3.267, 24.676], [-0.815, -8.748, 24.666], [2.39, -5.069, 24.658], [3.971, -9.677, 24.631], [-0.265, -5.974, 24.729], [1.343, -10.575, 24.686], [4.53, -6.872, 24.651]]}, "structure_relaxed_in_r2scan": {"lattice_angstrom": [[-1.594, -8.284, 0.0], [6.377, -5.523, 0.0], [-3.508, 0.355, 42.128]], "species": ["Nb", "Nb", "Ge", "Ge", "Ge", "Ge", "Ge", "Nb", "Ge", "N", "Nb", "Nb", "Nb", "Ge", "Ge", "Ge", "Ge", "N", "N", "N", "N", "N", "N", "N", "Ga", "Ga", "Ga", "Ga", "Ga", "Ga", "Ga", "N", "N", "N", "N", "N", "N", "N", "Ga", "Ga", "Ga", "Ga", "Ga", "Ga", "Ga", "N", "N", "N", "N", "N", "N", "N", "Ga", "Ga", "Ga", "Ga", "Ga", "Ga", "Ga", "N", "N", "N", "N", "N", "N", "N", "Ga", "Ga", "Ga", "Ga", "Ga", "Ga", "Ga", "N", "N", "N", "N", "N", "N", "N", "Ga", "Ga", "Ga", "Ga", "Ga", "Ga", "Ga", "N", "N", "N", "N", "N", "N", "N", "Ga", "Ga", "Ga", "Ga", "Ga", "Ga", "Ga", "N", "N", "N", "N", "N", "N", "N", "Ga", "Ga", "Ga", "Ga", "Ga", "Ga", "Ga", "N", "N", "N", "N", "N", "Ga", "N", "N", "Ga", "Ga", "Ga", "Ga", "Ga", "Ga", "N", "N", "N", "N", "N", "N", "Ga", "Ga", "Ga", "Ga", "Ga", "Ga", "Ga", "N", "Nb", "Ge", "Ge", "Ge", "Ge", "Ge", "Ge", "Nb", "Nb", "Ge", "Ge", "Ge", "Ge", "Nb", "Nb", "Nb", "Ge", "Ge", "Ge", "Ge", "Ge", "Nb", "Nb", "Nb", "Ge", "Ge", "Ge", "Ge", "Ge", "Ge", "Nb", "Nb", "Nb", "Ge", "Ge", "Ge", "Ge", "Ge", "Ge", "Ge", "Ge", "Ge", "Nb", "Nb", "Nb", "Ge", "Ge", "Ge", "Nb", "Nb", "Nb", "Ge", "Ge", "Ge"], "cartesian_positions_angstrom": [[3.451, -11.349, -15.224], [0.29, -2.214, -15.248], [-0.22, -4.921, -15.174], [2.44, -4.093, -15.221], [4.0, -8.712, -15.141], [1.334, -9.561, -15.129], [-0.754, -7.7, -15.128], [1.944, -6.85, -14.972], [4.612, -5.837, -15.104], [0.243, -2.414, -13.155], [2.159, -2.744, -13.023], [4.675, -7.526, -12.964], [-0.326, -6.146, -12.935], [1.247, -8.366, -12.638], [3.347, -11.28, -12.559], [3.132, -5.323, -12.524], [6.221, -5.476, -12.452], [-0.037, -5.568, -10.849], [4.751, -8.225, -10.844], [1.67, -2.776, -10.765], [1.581, -8.272, -10.664], [3.222, -11.063, -10.638], [3.146, -5.514, -10.56], [6.363, -5.554, -10.516], [0.009, -3.664, -10.266], [3.209, -9.171, -10.114], [1.538, -6.435, -10.049], [0.016, -9.272, -10.036], [4.82, -11.966, -9.981], [3.169, -3.667, -9.989], [4.741, -6.47, -9.984], [-0.004, -3.687, -8.208], [3.194, -9.204, -8.137], [1.572, -6.444, -8.092], [0.006, -9.221, -8.081], [4.787, -11.962, -8.053], [3.194, -3.681, -8.053], [4.771, -6.457, -8.051], [1.571, -2.778, -7.472], [4.796, -8.31, -7.48], [1.597, -8.29, -7.469], [0.001, -5.497, -7.463], [-1.59, -8.294, -7.452], [3.174, -5.531, -7.447], [3.188, -11.032, -7.449], [3.186, -11.042, -5.5], [1.597, -8.287, -5.512], [0.001, -5.516, -5.508], [4.786, -8.295, -5.519], [3.185, -5.527, -5.498], [1.584, -2.768, -5.513], [0.001, -0.002, -5.5], [3.184, -3.683, -4.872], [0.001, -9.209, -4.874], [4.783, -11.965, -4.872], [3.19, -9.203, -4.868], [1.591, -6.446, -4.87], [-0.002, -3.683, -4.863], [4.783, -6.45, -4.874], [3.188, -3.682, -2.917], [0.0, -9.204, -2.917], [4.783, -11.965, -2.917], [3.188, -9.204, -2.917], [1.594, -6.443, -2.917], [0.0, -3.682, -2.917], [4.783, -6.443, -2.917], [3.188, -11.045, -2.277], [1.594, -8.284, -2.277], [0.0, -5.522, -2.277], [4.783, -8.284, -2.277], [3.188, -5.522, -2.277], [1.594, -2.761, -2.277], [0.0, 0.0, -2.277], [3.188, -11.045, -0.32], [1.594, -8.284, -0.32], [0.0, -5.522, -0.32], [4.783, -8.284, -0.32], [3.188, -5.522, -0.32], [1.594, -2.761, -0.32], [0.0, 0.0, -0.32], [3.188, -3.682, 0.32], [0.0, -9.204, 0.32], [4.783, -11.965, 0.32], [3.188, -9.204, 0.32], [1.594, -6.443, 0.32], [0.0, -3.682, 0.32], [4.783, -6.443, 0.32], [3.188, -3.682, 2.277], [0.0, -9.204, 2.277], [4.783, -11.965, 2.277], [3.188, -9.204, 2.277], [1.594, -6.443, 2.277], [0.0, -3.682, 2.277], [4.783, -6.443, 2.277], [3.188, -11.045, 2.917], [1.594, -8.284, 2.917], [0.0, -5.522, 2.917], [4.783, -8.284, 2.917], [3.188, -5.522, 2.917], [1.594, -2.761, 2.917], [0.0, 0.0, 2.917], [3.19, -11.054, 4.865], [1.592, -8.287, 4.866], [0.002, -5.525, 4.865], [4.788, -8.288, 4.866], [3.189, -5.524, 4.865], [1.598, -2.767, 4.866], [0.003, -0.004, 4.866], [3.189, -3.686, 5.515], [-0.001, -9.214, 5.509], [4.788, -11.969, 5.51], [3.19, -9.211, 5.495], [1.596, -6.444, 5.508], [0.007, -3.688, 5.512], [4.783, -6.444, 5.504], [3.19, -9.216, 7.435], [1.599, -6.446, 7.456], [4.783, -6.445, 7.45], [4.794, -11.972, 7.455], [3.189, -3.69, 7.472], [1.599, -2.774, 8.119], [0.012, -3.691, 7.466], [-0.002, -9.223, 7.462], [4.78, -8.292, 8.066], [1.597, -8.291, 8.068], [3.202, -11.054, 8.102], [3.193, -5.534, 8.111], [6.376, -5.525, 8.104], [0.006, -5.535, 8.127], [4.764, -8.308, 10.005], [1.585, -8.285, 10.009], [3.202, -11.043, 10.032], [6.372, -5.541, 10.038], [0.026, -5.532, 10.068], [3.21, -5.535, 10.072], [-0.002, -9.182, 10.683], [3.162, -9.2, 10.665], [-0.045, -3.7, 10.718], [3.245, -3.691, 10.745], [4.802, -6.492, 10.712], [1.612, -6.461, 10.757], [4.793, -11.981, 10.863], [1.598, -2.779, 10.137], [1.629, -2.776, 13.275], [5.736, -6.409, 13.154], [1.088, -5.574, 13.248], [2.716, -10.067, 13.131], [3.753, -4.496, 13.202], [0.372, -8.228, 13.089], [5.412, -9.324, 13.154], [3.121, -7.321, 13.373], [4.769, -11.962, 13.573], [0.29, -9.637, 15.446], [1.282, -4.162, 15.512], [2.875, -8.766, 15.493], [3.474, -5.933, 15.535], [5.557, -7.834, 15.508], [0.77, -6.919, 15.587], [2.408, -11.482, 15.578], [5.082, -10.538, 15.639], [4.457, -13.41, 15.63], [1.862, -7.856, 17.818], [3.446, -12.445, 17.834], [0.28, -3.238, 17.808], [-0.792, -8.762, 17.851], [2.376, -5.057, 17.84], [3.96, -9.651, 17.849], [-0.275, -5.962, 17.84], [1.294, -10.553, 17.809], [4.481, -6.889, 17.807], [1.034, -5.499, 20.122], [2.615, -10.11, 20.124], [5.814, -6.425, 20.118], [3.179, -7.368, 20.121], [4.773, -11.969, 20.111], [1.578, -2.762, 20.127], [0.544, -8.306, 20.126], [3.725, -4.631, 20.124], [5.322, -9.228, 20.12], [4.472, -13.353, 22.407], [1.279, -4.156, 22.4], [2.877, -8.755, 22.394], [3.48, -5.974, 22.4], [5.081, -10.592, 22.401], [0.286, -9.659, 22.408], [0.785, -6.899, 22.396], [2.382, -11.51, 22.399], [5.563, -7.828, 22.389], [1.818, -7.852, 24.661], [3.468, -12.44, 24.75], [0.234, -3.255, 24.672], [-0.82, -8.756, 24.668], [2.387, -5.05, 24.645], [3.972, -9.684, 24.633], [-0.264, -5.973, 24.744], [1.335, -10.573, 24.698], [4.52, -6.872, 24.673]]}}, {"contact_face": "(0001)", "contact_strains_percent": [-2.2, -2.2], "area_angstrom2": 61.6, "formula": "Ga63Ge47N63Nb24", "electron_barrier_eV": 1.16, "hole_barrier_eV": 1.99, "interface_energy_J_per_m2": 2.07, "rough_electron_barrier_at_the_opposite_face_eV": 0.94, "k_mesh": [4, 4, 1], "largest_force_eV_per_angstrom": 0.049, "relaxation_settled": true, "thickest_mixed_layer_angstrom": 0.0, "contact_atoms": 71, "contact_atoms_over_3.6_angstrom_from_the_semiconductors": 54, "structure_from_the_learned_potential": {"lattice_angstrom": [[-1.594, 8.284, 0.0], [-6.377, -5.523, 0.0], [2.92, 1.507, 42.17]], "species": ["Nb", "Nb", "Ge", "Ge", "Ge", "Nb", "Ge", "Ge", "Ge", "Ge", "Nb", "Nb", "Nb", "Ge", "Ge", "Ge", "Ge", "N", "N", "N", "N", "N", "N", "N", "Ga", "Ga", "Ga", "Ga", "Ga", "Ga", "Ga", "N", "N", "N", "N", "N", "N", "N", "Ga", "Ga", "Ga", "Ga", "Ga", "Ga", "Ga", "N", "N", "N", "N", "N", "N", "N", "Ga", "Ga", "Ga", "Ga", "Ga", "Ga", "Ga", "N", "N", "N", "N", "N", "N", "N", "Ga", "Ga", "Ga", "Ga", "Ga", "Ga", "Ga", "N", "N", "N", "N", "N", "N", "N", "Ga", "Ga", "Ga", "Ga", "Ga", "Ga", "Ga", "N", "N", "N", "N", "N", "N", "N", "Ga", "Ga", "Ga", "Ga", "Ga", "Ga", "Ga", "N", "N", "N", "N", "N", "N", "N", "Ga", "Ga", "Ga", "Ga", "Ga", "Ga", "Ga", "N", "N", "N", "N", "N", "Ga", "N", "N", "Ga", "Ga", "Ga", "Ga", "Ga", "Ga", "N", "N", "N", "N", "N", "N", "Ga", "Ga", "Ga", "Ga", "Ga", "Ga", "Ga", "N", "Nb", "Ge", "Ge", "Ge", "Ge", "Ge", "Ge", "Nb", "Nb", "Ge", "Ge", "Ge", "Ge", "Nb", "Nb", "Ge", "Nb", "Ge", "Ge", "Ge", "Ge", "Nb", "Nb", "Nb", "Ge", "Ge", "Ge", "Ge", "Ge", "Ge", "Ge", "Ge", "Ge", "Nb", "Nb", "Nb", "Ge", "Ge", "Ge", "Ge", "Ge", "Ge", "Nb", "Nb", "Nb", "Ge", "Ge", "Ge", "Nb", "Nb", "Nb", "Ge", "Ge", "Ge"], "cartesian_positions_angstrom": [[-2.917, 2.169, -15.335], [-4.533, -2.42, -15.312], [-3.44, 4.961, -15.286], [-0.784, 4.066, -15.225], [-5.635, 3.211, -15.171], [-1.325, 6.795, -15.127], [-0.281, 1.257, -15.176], [-2.408, -0.542, -15.164], [-4.972, 0.315, -15.137], [-3.251, 3.614, -13.211], [-0.854, 2.667, -12.934], [-3.488, 6.191, -12.941], [-5.214, 1.98, -12.913], [-6.381, -5.47, -12.634], [-4.565, -2.497, -12.592], [-6.405, -0.332, -12.599], [-3.323, 0.095, -12.502], [-1.539, 2.751, -10.823], [-4.814, 2.698, -10.823], [-3.203, 5.586, -10.817], [-4.753, -2.752, -10.674], [-7.965, 2.741, -10.629], [-6.387, -0.013, -10.633], [-3.189, 0.026, -10.559], [-4.742, 4.554, -10.142], [-1.645, 4.595, -10.115], [-3.17, 1.897, -10.089], [-6.37, -3.689, -10.036], [-6.374, 1.835, -10.004], [-1.59, -0.924, -9.995], [-4.785, -0.909, -9.962], [-4.774, 4.588, -8.168], [-1.61, 4.601, -8.149], [-3.176, 1.865, -8.13], [-6.37, -3.677, -8.103], [-6.369, 1.839, -8.077], [-1.591, -0.924, -8.069], [-4.784, -0.924, -8.052], [-3.196, 5.51, -7.464], [-1.59, 2.774, -7.463], [-4.769, 2.767, -7.46], [-3.183, 0.023, -7.452], [-4.762, -2.777, -7.457], [-6.398, -0.008, -7.45], [-6.372, -5.52, -7.44], [-4.775, -2.767, -5.514], [-6.384, -0.003, -5.509], [-3.187, 0.008, -5.509], [-4.778, 2.762, -5.516], [0.002, 0.002, -5.502], [-1.59, 2.764, -5.518], [-3.191, 5.518, -5.518], [-6.374, -3.679, -4.863], [-1.597, 4.602, -4.861], [-4.781, -0.92, -4.868], [-6.373, 1.841, -4.864], [-1.595, -0.921, -4.866], [-3.184, 1.845, -4.862], [-4.78, 4.6, -4.86], [-6.377, -3.682, -2.917], [-1.594, 4.602, -2.917], [-4.783, -0.92, -2.917], [-6.377, 1.841, -2.917], [-1.594, -0.92, -2.917], [-3.188, 1.841, -2.917], [-4.783, 4.602, -2.917], [-4.783, -2.761, -2.277], [-6.377, 0.0, -2.277], [-3.188, 0.0, -2.277], [-4.783, 2.761, -2.277], [0.0, 0.0, -2.277], [-1.594, 2.761, -2.277], [-3.188, 5.522, -2.277], [-4.783, -2.761, -0.32], [-6.377, 0.0, -0.32], [-3.188, 0.0, -0.32], [-4.783, 2.761, -0.32], [0.0, 0.0, -0.32], [-1.594, 2.761, -0.32], [-3.188, 5.522, -0.32], [-6.377, -3.682, 0.32], [-1.594, 4.602, 0.32], [-4.783, -0.92, 0.32], [-6.377, 1.841, 0.32], [-1.594, -0.92, 0.32], [-3.188, 1.841, 0.32], [-4.783, 4.602, 0.32], [-6.377, -3.682, 2.277], [-1.594, 4.602, 2.277], [-4.783, -0.92, 2.277], [-6.377, 1.841, 2.277], [-1.594, -0.92, 2.277], [-3.188, 1.841, 2.277], [-4.783, 4.602, 2.277], [-4.783, -2.761, 2.917], [-6.377, 0.0, 2.917], [-3.188, 0.0, 2.917], [-4.783, 2.761, 2.917], [0.0, 0.0, 2.917], [-1.594, 2.761, 2.917], [-3.188, 5.522, 2.917], [-4.78, -2.763, 4.877], [-6.378, 0.002, 4.875], [-3.189, 0.0, 4.875], [-4.785, 2.76, 4.878], [-0.001, -0.004, 4.876], [-1.598, 2.759, 4.876], [-3.191, 5.522, 4.876], [-6.377, -3.684, 5.496], [-1.595, 4.604, 5.5], [-4.783, -0.918, 5.501], [-6.378, 1.842, 5.508], [-1.597, -0.921, 5.509], [-3.193, 1.838, 5.506], [-4.779, 4.6, 5.506], [-4.788, -0.919, 7.458], [-6.377, -3.682, 7.452], [-1.593, 4.602, 7.457], [-1.6, -0.922, 7.47], [-6.378, 1.844, 7.479], [-4.787, 2.76, 8.096], [-3.201, 1.836, 7.476], [-4.776, 4.596, 7.478], [-4.783, -2.757, 8.066], [-1.596, 2.76, 8.064], [-0.01, 0.005, 8.093], [-6.381, -0.002, 8.091], [-3.176, 5.524, 8.104], [-3.197, -0.01, 8.108], [-4.771, -2.757, 10.027], [-1.599, 2.738, 10.019], [-6.385, -5.5, 10.046], [-3.221, -0.008, 10.063], [-3.164, 5.505, 10.064], [-6.395, 0.007, 10.054], [-4.768, 4.64, 10.679], [-6.369, -3.658, 10.662], [-3.172, 1.819, 10.697], [-6.428, 1.84, 10.717], [-1.575, 4.559, 10.725], [-4.817, -0.934, 10.733], [-1.602, -0.92, 10.798], [-4.792, 2.764, 10.164], [-4.794, 2.767, 13.2], [-2.625, 4.642, 13.18], [-5.857, -4.556, 13.18], [-4.246, -0.028, 13.192], [-6.96, 0.993, 13.186], [-3.679, -2.73, 13.18], [-2.155, 1.776, 13.189], [-6.361, -1.815, 13.314], [-1.6, -0.913, 13.507], [-5.022, 4.173, 15.472], [-4.552, 1.365, 15.491], [-6.125, -3.236, 15.507], [-6.619, -0.398, 15.522], [-2.394, 3.231, 15.543], [-3.984, -1.368, 15.571], [-1.856, 0.538, 15.596], [-7.17, 2.322, 15.57], [-2.922, 5.927, 15.603], [-2.645, -1.862, 17.832], [-5.831, 1.824, 17.824], [-1.047, 2.752, 17.817], [-3.197, 0.937, 17.844], [-4.78, -3.67, 17.815], [-1.587, 5.531, 17.854], [-5.329, -0.879, 17.822], [-0.544, 0.039, 17.834], [-3.734, 3.711, 17.818], [-4.279, 0.014, 20.104], [-5.87, -4.58, 20.105], [-2.688, 4.614, 20.107], [-3.693, -2.767, 20.108], [-6.875, 0.929, 20.114], [-2.092, 1.845, 20.112], [-6.376, -1.829, 20.113], [-1.594, -0.909, 20.109], [-4.785, 2.775, 20.112], [-6.133, -3.223, 22.396], [-2.944, 5.973, 22.39], [-4.528, 1.373, 22.379], [-1.825, 0.484, 22.394], [-5.014, 4.171, 22.4], [-6.612, -0.427, 22.394], [-3.982, -1.366, 22.384], [-7.169, 2.314, 22.392], [-2.394, 3.237, 22.39], [-2.668, -1.879, 24.668], [-5.801, 1.856, 24.682], [-1.086, 2.728, 24.665], [-3.185, 0.938, 24.652], [-4.78, -3.672, 24.658], [-1.592, 5.526, 24.657], [-5.294, -0.87, 24.667], [-0.512, 0.045, 24.685], [-3.717, 3.714, 24.743]]}, "structure_relaxed_in_r2scan": {"lattice_angstrom": [[-1.594, 8.284, 0.0], [-6.377, -5.523, 0.0], [2.939, 1.493, 42.173]], "species": ["Nb", "Nb", "Ge", "Ge", "Ge", "Nb", "Ge", "Ge", "Ge", "Ge", "Nb", "Nb", "Nb", "Ge", "Ge", "Ge", "Ge", "N", "N", "N", "N", "N", "N", "N", "Ga", "Ga", "Ga", "Ga", "Ga", "Ga", "Ga", "N", "N", "N", "N", "N", "N", "N", "Ga", "Ga", "Ga", "Ga", "Ga", "Ga", "Ga", "N", "N", "N", "N", "N", "N", "N", "Ga", "Ga", "Ga", "Ga", "Ga", "Ga", "Ga", "N", "N", "N", "N", "N", "N", "N", "Ga", "Ga", "Ga", "Ga", "Ga", "Ga", "Ga", "N", "N", "N", "N", "N", "N", "N", "Ga", "Ga", "Ga", "Ga", "Ga", "Ga", "Ga", "N", "N", "N", "N", "N", "N", "N", "Ga", "Ga", "Ga", "Ga", "Ga", "Ga", "Ga", "N", "N", "N", "N", "N", "N", "N", "Ga", "Ga", "Ga", "Ga", "Ga", "Ga", "Ga", "N", "N", "N", "N", "N", "Ga", "N", "N", "Ga", "Ga", "Ga", "Ga", "Ga", "Ga", "N", "N", "N", "N", "N", "N", "Ga", "Ga", "Ga", "Ga", "Ga", "Ga", "Ga", "N", "Nb", "Ge", "Ge", "Ge", "Ge", "Ge", "Ge", "Nb", "Nb", "Ge", "Ge", "Ge", "Ge", "Nb", "Nb", "Ge", "Nb", "Ge", "Ge", "Ge", "Ge", "Nb", "Nb", "Nb", "Ge", "Ge", "Ge", "Ge", "Ge", "Ge", "Ge", "Ge", "Ge", "Nb", "Nb", "Nb", "Ge", "Ge", "Ge", "Ge", "Ge", "Ge", "Nb", "Nb", "Nb", "Ge", "Ge", "Ge", "Nb", "Nb", "Nb", "Ge", "Ge", "Ge"], "cartesian_positions_angstrom": [[-2.967, 2.23, -15.34], [-4.576, -2.38, -15.312], [-3.462, 4.999, -15.261], [-0.796, 4.098, -15.203], [-5.675, 3.238, -15.147], [-1.354, 6.846, -15.104], [-0.326, 1.273, -15.134], [-2.445, -0.521, -15.127], [-4.999, 0.408, -15.111], [-3.234, 3.646, -13.185], [-0.849, 2.709, -12.967], [-3.558, 6.201, -12.972], [-5.214, 2.042, -12.92], [-6.537, -5.477, -12.606], [-4.549, -2.666, -12.606], [-6.37, -0.303, -12.605], [-3.332, 0.12, -12.501], [-1.539, 2.76, -10.802], [-4.811, 2.698, -10.797], [-3.218, 5.597, -10.794], [-4.758, -2.758, -10.671], [-7.962, 2.738, -10.596], [-6.393, -0.016, -10.628], [-3.197, 0.029, -10.555], [-4.74, 4.559, -10.135], [-1.652, 4.6, -10.125], [-3.166, 1.897, -10.086], [-6.378, -3.689, -10.044], [-6.371, 1.83, -10.009], [-1.596, -0.927, -9.997], [-4.791, -0.916, -9.981], [-4.777, 4.587, -8.147], [-1.613, 4.602, -8.137], [-3.177, 1.862, -8.114], [-6.372, -3.678, -8.093], [-6.368, 1.836, -8.068], [-1.596, -0.923, -8.055], [-4.786, -0.927, -8.057], [-3.197, 5.51, -7.464], [-1.59, 2.774, -7.465], [-4.771, 2.764, -7.46], [-3.187, 0.019, -7.457], [-4.766, -2.778, -7.461], [-6.398, -0.011, -7.458], [-6.374, -5.522, -7.448], [-4.776, -2.767, -5.509], [-6.383, -0.004, -5.506], [-3.19, 0.006, -5.505], [-4.779, 2.762, -5.507], [0.002, 0.001, -5.499], [-1.59, 2.764, -5.511], [-3.191, 5.518, -5.51], [-6.374, -3.681, -4.869], [-1.598, 4.601, -4.866], [-4.783, -0.921, -4.873], [-6.375, 1.839, -4.87], [-1.596, -0.921, -4.872], [-3.185, 1.844, -4.867], [-4.781, 4.599, -4.864], [-6.377, -3.682, -2.917], [-1.594, 4.602, -2.917], [-4.783, -0.92, -2.917], [-6.377, 1.841, -2.917], [-1.594, -0.92, -2.917], [-3.188, 1.841, -2.917], [-4.783, 4.602, -2.917], [-4.783, -2.761, -2.277], [-6.377, 0.0, -2.277], [-3.188, 0.0, -2.277], [-4.783, 2.761, -2.277], [0.0, 0.0, -2.277], [-1.594, 2.761, -2.277], [-3.188, 5.522, -2.277], [-4.783, -2.761, -0.32], [-6.377, 0.0, -0.32], [-3.188, 0.0, -0.32], [-4.783, 2.761, -0.32], [0.0, 0.0, -0.32], [-1.594, 2.761, -0.32], [-3.188, 5.522, -0.32], [-6.377, -3.682, 0.32], [-1.594, 4.602, 0.32], [-4.783, -0.92, 0.32], [-6.377, 1.841, 0.32], [-1.594, -0.92, 0.32], [-3.188, 1.841, 0.32], [-4.783, 4.602, 0.32], [-6.377, -3.682, 2.277], [-1.594, 4.602, 2.277], [-4.783, -0.92, 2.277], [-6.377, 1.841, 2.277], [-1.594, -0.92, 2.277], [-3.188, 1.841, 2.277], [-4.783, 4.602, 2.277], [-4.783, -2.761, 2.917], [-6.377, 0.0, 2.917], [-3.188, 0.0, 2.917], [-4.783, 2.761, 2.917], [0.0, 0.0, 2.917], [-1.594, 2.761, 2.917], [-3.188, 5.522, 2.917], [-4.779, -2.766, 4.87], [-6.377, -0.002, 4.868], [-3.189, -0.002, 4.868], [-4.784, 2.755, 4.87], [-0.0, -0.01, 4.869], [-1.598, 2.756, 4.869], [-3.19, 5.518, 4.868], [-6.378, -3.689, 5.496], [-1.595, 4.6, 5.505], [-4.783, -0.922, 5.506], [-6.376, 1.836, 5.514], [-1.599, -0.926, 5.511], [-3.193, 1.835, 5.513], [-4.779, 4.592, 5.51], [-4.784, -0.924, 7.454], [-6.377, -3.693, 7.439], [-1.593, 4.597, 7.454], [-1.604, -0.93, 7.459], [-6.375, 1.833, 7.474], [-4.786, 2.748, 8.117], [-3.197, 1.832, 7.472], [-4.775, 4.582, 7.467], [-4.781, -2.769, 8.065], [-1.589, 2.752, 8.072], [-0.013, -0.008, 8.1], [-6.378, -0.013, 8.105], [-3.182, 5.518, 8.113], [-3.193, -0.014, 8.125], [-4.766, -2.763, 10.002], [-1.576, 2.736, 10.02], [-6.391, -5.518, 10.032], [-3.216, -0.009, 10.068], [-3.174, 5.503, 10.054], [-6.395, -0.014, 10.063], [-4.777, 4.625, 10.698], [-6.34, -3.675, 10.663], [-3.149, 1.821, 10.709], [-6.437, 1.826, 10.73], [-1.6, 4.556, 10.726], [-4.804, -0.942, 10.754], [-1.608, -0.932, 10.861], [-4.788, 2.742, 10.15], [-4.809, 2.802, 13.241], [-2.565, 4.643, 13.186], [-5.826, -4.474, 13.12], [-4.253, -0.015, 13.214], [-6.981, 1.08, 13.165], [-3.618, -2.646, 13.062], [-2.226, 1.743, 13.19], [-6.298, -1.798, 13.373], [-1.599, -0.874, 13.573], [-5.011, 4.218, 15.446], [-4.536, 1.378, 15.506], [-6.131, -3.213, 15.52], [-6.625, -0.354, 15.527], [-2.382, 3.252, 15.569], [-3.975, -1.353, 15.586], [-1.842, 0.554, 15.651], [-7.181, 2.351, 15.566], [-2.93, 5.942, 15.623], [-2.646, -1.823, 17.854], [-5.824, 1.866, 17.827], [-1.046, 2.789, 17.834], [-3.201, 0.965, 17.878], [-4.774, -3.641, 17.846], [-1.574, 5.561, 17.877], [-5.33, -0.856, 17.824], [-0.522, 0.058, 17.859], [-3.739, 3.736, 17.819], [-4.29, 0.043, 20.123], [-5.874, -4.544, 20.123], [-2.691, 4.647, 20.122], [-3.683, -2.738, 20.121], [-6.866, 0.956, 20.13], [-2.082, 1.87, 20.125], [-6.372, -1.796, 20.121], [-1.591, -0.885, 20.129], [-4.779, 2.801, 20.126], [-6.128, -3.193, 22.405], [-2.942, 5.998, 22.41], [-4.518, 1.4, 22.4], [-1.833, 0.512, 22.409], [-5.017, 4.196, 22.413], [-6.615, -0.4, 22.404], [-3.984, -1.343, 22.402], [-7.158, 2.346, 22.404], [-2.392, 3.262, 22.398], [-2.68, -1.873, 24.696], [-5.828, 1.871, 24.705], [-1.094, 2.746, 24.674], [-3.173, 0.947, 24.692], [-4.785, -3.659, 24.674], [-1.597, 5.549, 24.68], [-5.285, -0.841, 24.684], [-0.503, 0.078, 24.707], [-3.712, 3.733, 24.772]]}}], "notes_on_the_results": {"notes": ["the search could add or remove atoms at the chemical potentials given, as if from a reservoir, and the interface energy includes what that gained; had the two crystals been their only source, with pure elements left over, the same cells would give 2.09 J/m², or less if those elements reacted in turn"]}, "run_times": ["structure search with the learned potential PET-MAD, 2 runs (197 atoms): 1,161 to 1,186 s each on 16 vCPUs (AMD EPYC).", "r²SCAN relaxation in our DFT code, 2 runs (197 atoms): 300 to 442 s each on 16 vCPUs (AMD EPYC).", "r²SCAN single point in our DFT code (197 atoms): 462 s on 60 vCPUs (AMD EPYC).", "r²SCAN single point in our DFT code (197 atoms): 259 s on 60 vCPUs (Intel Xeon)."]}